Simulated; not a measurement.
{"formula": "Rb3NpS4", "space_group": "P2/c", "property": "relaxed structure and formation energy", "method": {"name": "r²SCAN+rVV10", "program": "dft", "known_error": "On compounds of Pa to Cm in our tests, with or without rVV10, it missed over 50 measured formation enthalpies by 0.07 to 0.08 eV per atom and 147 volumes by 2.2% on average."}, "notes": ["A learned potential took the relaxation's first steps, and DFT finished it. No distortion of lower symmetry was looked for, except any that an order of spins or orbitals brings, so the crystal may be unstable against one.", "The values with spin–orbit coupling rest on a further run, with no atom moved and the spins started along c. All the others leave it out. With Pa to Cm we haven't tested the coupling's effect on the formation energy against measurement, and it can differ much between functionals and between programs.", "The hull is built from a list of measured and predicted phases of these elements, in the same method. Most of those were relaxed by a learned potential and then loosely by DFT, which in a few left the potential's cell as it was.", "In our tests the cohesive energies of Th to Cm missed by up to 1 eV per atom.", "A label such as Rb1 counts that element's sites, in the structure's order.", "The formation energy is relative to bcc Rb, α-Np and orthorhombic S₈.", "Our list of phases has no other structure of this formula, so none was compared.", "A partly filled 5f shell has several states in r²SCAN, and a calculation can end in one that is up to 0.1 eV per atom above the lowest, with another gap and another ranking of the magnetic orders.", "The moments on neptunium are the spins alone, without the orbital moment, which opposes the spin and is usually as large or larger. The real moments on neptunium, and their order, may be quite different, or they may vanish.", "Neptunium has no stable isotope, so this crystal is radioactive.", "r²SCAN+rVV10 can choose the wrong magnetic order, or give one to a crystal that really has none."], "caution": "Some of these results are doubtful; see the notes after them.", "structure": {"cell": {"a": 8.036, "b": 9.012, "c": 7.219, "beta": 109.18}, "sites": [["Rb", "2e", 0, 0.1071, 0.25], ["Rb", "2e", 0, 0.6128, 0.25], ["Rb", "2f", 0.5, 0.3902, 0.25], ["Np", "2f", 0.5, 0.8858, 0.25], ["S", "4g", 0.2864, 0.3119, 0.5524], ["S", "4g", 0.3186, 0.0985, 0.0023]], "relaxed_in": "r²SCAN+rVV10", "before_relaxation": {"source": "a calculated one from the Alexandria database", "space_group": "P2/c", "cell": {"a": 8.132, "b": 9.147, "c": 7.343, "beta": 109.2}, "sites": [["Rb", "2e", 0, 0.1118, 0.25], ["Rb", "2e", 0, 0.6285, 0.25], ["Rb", "2f", 0.5, 0.3874, 0.25], ["Np", "2f", 0.5, 0.8883, 0.25], ["S", "4g", 0.2909, 0.3091, 0.5577], ["S", "4g", 0.3196, 0.0943, 0.0004]]}}, "values": {"formation_energy_eV_per_atom": -1.529, "energy_above_hull_meV_per_atom": 44, "cohesive_energy_eV_per_atom": 3.99, "band_gap_eV": 0.65, "gap_is_direct": false, "least_direct_gap_eV": 0.69, "density_g_per_cm3": 4.18, "volume_Å3_per_atom": 30.86, "magnetic_order": "antiferromagnetic", "kind_of_order_is_decided_in_this_method": false, "net_moment_μB_per_formula_unit": 0.0, "formation_energy_with_spin_orbit_eV_per_atom": -1.538, "band_gap_with_spin_orbit_eV": 0.6, "dimensions_of_bonding": 3, "is_polar": false, "nearest_neighbours_Å": {"Np–S": 2.56, "Rb–S": 3.15}, "neighbours": {"Rb1": "6 S (2 at 3.19, 2 at 3.20 and 2 at 3.57 Å)", "Rb2": "6 S (2 at 3.15, 2 at 3.68 and 2 at 3.76 Å, the nearest two 155° apart)", "Rb3": "6 S (2 at 3.24, 2 at 3.25 and 2 at 3.27 Å)", "Np": "6 S (2 at 2.56, 2 at 2.68 and 2 at 2.70 Å) [NpS₆ octahedron, angles 79 to 97°]", "S1": "1 Np at 2.56 Å and 5 Rb (4 at 3.15 to 3.27 and 1 at 3.76 Å)", "S2": "2 Np at 2.68 and 2.70 Å (101° apart) and 4 Rb at 3.20 to 3.68 Å"}, "lowest_mixture_of_other_formulas": [{"formula": "Rb2NpS3", "space_group": "C2/m", "share_of_atoms": 0.75, "formation_energy_eV_per_atom": -1.73, "structure_is_from": "Alexandria"}, {"formula": "Rb2S2", "space_group": "P-62m", "share_of_atoms": 0.25, "formation_energy_eV_per_atom": -1.103, "structure_is_from": "the Materials Project"}], "energy_above_that_mixture_meV_per_atom": 44}, "notes_on_the_results": {"notes": ["Through its 6 S, Np shares edges with 2 Np. That count leaves out Rb.", "The magnetic order is undecided, since the lowest states are too close to rank with confidence.", "Its gap is called direct or indirect in the zone of the magnetic cell, which is twice as large as the crystal's primitive cell and folds its bands. r²SCAN puts the filled 5f levels of neptunium too high and the empty ones too low, so the real gap may be much wider than r²SCAN's.", "Spin–orbit coupling changes the gap by at most a third, and on average narrows the direct gaps by under a third of the least one, so the bands are taken not to be inverted by it. Its band edges weren't searched for again with spin–orbit coupling, so its gap with that may be too wide."]}, "run_times": {"relaxation_and_ground_state": ["The learned potential PET-OMat, first guess at the structure, which DFT may not use (16 atoms): 10 s on 4 vCPUs (AMD EPYC).", "r²SCAN+rVV10 single point, 2 runs (16 atoms): 59 s (40 k-points, light settings) and 2.5 min (20 k-points, spin-polarised) on 4 vCPUs (Intel Xeon).", "r²SCAN+rVV10 single point, 15 runs (spin-polarised): from 18 s (16 atoms, 48 k-points, light settings) to 13 min (64 atoms, 12 k-points, light settings) on 16 vCPUs, summing to 34 min.", "r²SCAN+rVV10 relaxation (16 atoms, 40 k-points, spin-polarised, 7 steps): 3.7 min on 16 vCPUs (Intel Xeon).", "r²SCAN+rVV10 single point with band energies, 4 runs (32 atoms, spin-polarised): from 4.2 min (40 k-points, bands at 43 k-points) to 6.7 min (40 k-points, bands at 76 k-points) on 16 vCPUs (Intel Xeon), summing to 21 min.", "r²SCAN+rVV10+SOC single point with band energies (32 atoms, 18 k-points, bands at 14 k-points): 29 min on 16 vCPUs (Intel Xeon).", "Together these used 24 vCPU-hours."]}}